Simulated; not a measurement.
{"formula": "FeRh2Ir5", "space_group": "I4/mmm", "property": "magnetic moments under pressure", "method": {"name": "r²SCAN, from cells of slightly less and more volume with the shape and atoms relaxed, at 0 K", "program": "dft", "known_error": "In our tests of r²SCAN on three strongly magnetic metals, the net moment's fall with pressure was within 12% of the measured one in two of them, but three times too small in YFe₂, and in 29 crystals whose d ln m/d ln V was 1 or more, another meta-GGA found no magnetic order in half, and typically differed by a factor of two in the rest."}, "notes": ["The values leave out spin–orbit coupling.", "The remaining notes are on the crystal's structure and ground state.", "r²SCAN puts the magnetic metals Cr, Fe and Co too low in energy beside many of their compounds, so one that has been made can seem unstable, most of all where that element is among its competing phases.", "r²SCAN can give a metal moments that are too large, or that the real one lacks, and can choose the wrong order."], "structure": {"cell": {"a": 3.808, "c": 15.296}, "sites": [["Fe", "2a", 0, 0, 0], ["Rh", "4e", 0, 0, 0.2497], ["Ir", "2b", 0, 0, 0.5], ["Ir", "8g", 0, 0.5, 0.1244]], "relaxed_in": "r²SCAN", "starting_structure": "a calculated one from the Alexandria database"}, "values": {"log_moment_slope_with_log_volume": 0.83, "hydrostatic_bulk_modulus_GPa": 317}, "ground_state": {"method": "r²SCAN", "program": "dft", "energy_above_hull_meV_per_atom": 22, "magnetic_order": "antiferromagnetic"}, "notes_on_the_results": {"notes": ["With 2% less and more volume (steps of 0.02 in ln V), and the shape and atoms relaxed, in the same magnetic order, the pressure changes by +6.64 and −6.02 GPa, which is a bulk modulus of 317 GPa. Each 1% of volume changes a by 0.32% and c by 0.35%.", "The integral of the spin density's size, which is 0.50 μB per atom, changes by −1.72% when squeezed and by +1.58% when stretched, so d ln m/d ln V is 0.83."]}, "run_times": {"this_property": ["r²SCAN relaxation in a fixed cell, 7 runs (16 atoms, 450 k-points, spin-polarised): from 52 s (1 step) to 2.5 min (3 steps) on 16 vCPUs (Intel Xeon), summing to 12 min."]}}